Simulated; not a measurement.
{"formula": "YZnSn2", "space_group": "P4/nmm", "property": "plasma frequency and Fermi velocity", "method": {"name": "r²SCAN", "program": "The DFT code and BoltzTraP2 26.3.1", "known_error": "In our tests on 28 metals, its plasma frequencies missed the measured ones by 13% in the median and were mostly too high, most of all in the magnets Fe and FeSn, at 1.7 and 2.6 times the measured."}, "notes": ["BoltzTraP2 interpolated the bands from 680 irreducible k-points. The sums over the Fermi surface are at 300 K, without spin–orbit coupling. The plasma frequency is Drude's, unscreened. All electrons are taken to have one mean free path λ, which isn't calculated. Correlations that make electrons heavier are left out.", "The remaining notes are on the crystal's structure and ground state.", "r²SCAN puts grey tin, the reference for Sn, about 0.1 eV per atom too far below white tin, the metal (against the real difference in Mehl et al., arXiv:2010.07168). So a metal's formation energy can be about 0.1 eV too high for each Sn atom, as our fit to measured intermetallics also finds, with a wide scatter. That changes its energy above the hull only where elemental Sn is a competing phase."], "structure": {"origin_choice": 2, "cell": {"a": 4.334, "c": 9.9}, "sites": [["Y", "2c", 0.25, 0.25, 0.2497], ["Zn", "2a", 0.75, 0.25, 0], ["Sn", "2b", 0.75, 0.25, 0.5], ["Sn", "2c", 0.25, 0.25, 0.8224]], "relaxed_in": "r²SCAN", "starting_structure": "a calculated one from the Materials Project"}, "values": {"plasma_frequency_eV": 5.19, "rms_fermi_velocity_1e5_m_per_s": 8.01, "resistivity_times_mean_free_path_1e-16_ohm_m2": 15.7, "lowest_plasma_frequency_eV": 3.9, "highest_plasma_frequency_eV": 5.72, "resistivity_times_mean_free_path_along_best_axis_1e-16_ohm_m2": 13.4, "resistivity_times_mean_free_path_along_worst_axis_1e-16_ohm_m2": 23.6}, "ground_state": {"method": "r²SCAN", "program": "dft", "energy_above_hull_meV_per_atom": 32, "magnetic_order": "none"}, "notes_on_the_results": {"notes": ["The plasma frequency is 5.72 eV in the ab plane and 3.90 along c, with a root mean square of 5.19.", "The resistivity times λ is 13.4 × 10⁻¹⁶ Ω m² in the ab plane and 23.6 along c, with a harmonic mean of 15.7."]}, "run_times": {"this_property": ["r²SCAN single point with band energies, 2 runs (8 atoms, 256 k-points): 7 s (bands at 50 k-points) and 18 s (bands at 126 k-points) on 4 vCPUs (AMD EPYC).", "r²SCAN single point with band energies, 5 runs (8 atoms, 256 k-points): from 9 s (bands at 288 k-points) to 13 s (bands at 320 k-points) on 16 vCPUs (AMD EPYC), summing to 56 s.", "BoltzTraP2, band interpolation and Boltzmann transport, 4 runs (8 atoms, 4 bands): from 5 s (50 irreducible k-points) to 8 s (680 irreducible k-points) on 4 vCPUs (AMD EPYC), summing to 26 s.", "Together these used 18 vCPU-minutes."]}}